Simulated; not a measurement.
{"formula": "NbW2B4", "space_group": "Immm", "property": "optical response and colour of a metal", "method": {"name": "r²SCAN", "program": "dft", "known_error": "In our tests on 21 metals, its reflectance near 633 nm missed the measured one by 4 percentage points in the median, but by 19 to 28 in copper, TiN and AuAl₂, and in an earlier test by 38 in VN."}, "notes": ["The spectrum is that of independent particles, without local fields or spin–orbit coupling. The free electrons' damping isn't calculated, but taken as 0.1 eV. The transitions between bands are smeared by 0.1 eV, and their lifetimes, which would smooth peaks and dips, are left out.", "A reflectance is a flat surface's at normal incidence, and the colour is that of its mirror reflection in daylight. They and ε are means over polarisations. The film is free-standing and has that mean ε, and the sunlight is AM1.5G. The sphere is far smaller than the wavelength, and a value for a range is a mean over photon energy.", "The lowest plasmon is taken as the first energy at which ε₁ rises through zero with an ε₂ under 2, or under 5 if that zero is sharp."], "values": {"unscreened_plasma_energy_of_free_electrons_eV": 6.35, "least_unscreened_plasma_energy_over_polarisations_eV": 5.89, "polarisation_of_plasmon_and_onset": "along a", "lowest_plasmon_eV": null, "interband_onset_eV": null, "reflectance_percent": {"450 nm": 58, "550 nm": 68, "633 nm": 70, "650 nm": 70}, "permittivity_at_633_nm": {"ε1": -15, "ε2": 26}, "interband_ε2": {"0.5 eV": 62, "0.75 eV": 81, "1 eV": 70, "1.25 eV": 48, "1.5 eV": 36, "2 eV": 24, "3 eV": 11, "5 eV": 11}, "plasmonic_quality_−ε1/ε2_at_633_nm": 0.57, "colour_CIELAB": {"L*": 86, "a*": -2, "b*": 7, "C*": 8}, "sunlight_absorbed_by_an_opaque_piece_percent": 30, "daylight_through_a_10_nm_film_percent": 19, "width_of_hyperbolic_range_eV": 0.0, "absorption_of_a_small_sphere_in_water_um2_per_um3": {"400 to 700 nm": 15, "700 to 1350 nm": 2.9}, "mean_interband_ε2_from_800_to_2500_nm": 61}, "structure": {"cell": {"a": 3.095, "b": 3.209, "c": 13.873}, "sites": [["Nb", "2a", 0, 0, 0], ["W", "4j", 0.5, 0, 0.186], ["B", "4i", 0, 0, 0.4339], ["B", "4j", 0.5, 0, 0.364]], "relaxed_in": "r²SCAN", "starting_structure": "a calculated one from the Alexandria database"}, "ground_state": {"method": "r²SCAN", "program": "dft", "energy_above_hull_meV_per_atom": 8, "magnetic_order": "none"}, "notes_on_the_results": {"notes": ["The free electrons' plasma energy is 6.35 eV (6.6 along a, 6.6 along b and 5.9 along c). The plasmon is given for light polarised along a, where the crystal conducts best. That polarisation's ε₁ first rises through zero at 3.74 eV, but with an ε₂ of 9.2 that is too damped to count as a plasmon. That polarisation has no plasmon up to 24 eV.", "Up to 8 eV, the mean ε₂ of the transitions between bands has local peaks of 82 at 0.8 eV and 13 at 5.6 eV. For light polarised along a, the ε₂ of the transitions between bands is already over 1 at 0.3 eV, the lowest energy that is looked at, so no onset is given.", "At 633 nm, depending on the polarisation, it reflects 67% along a, 72% along b and 70% along c, a contrast of 4 points by the unrounded values.", "The absorption of a small sphere of it in water has no strong, clear peak between 0.5 and 5 eV, but rises to 35 μm² per μm³ by 5 eV. The sphere's plasmon needs ε₁ near −3.5 and a small ε₂.", "From 5.94 eV to 8 eV, the highest that is looked at, ε₁ is negative for one polarisation and positive for another, and that is the widest of several such stretches. But to count as hyperbolic it has to be larger in size than ε₂ in both, and no such range is 0.05 eV wide. Within that stretch it comes nearest at 6.88 eV, where ε is 1.5 + 9.8i along a, −3.0 + 9.7i along b and −0.42 + 9.5i along c."]}, "run_times": {"this_property": ["r²SCAN single point with independent-particle optics (7 atoms, 1,125 k-points, 40 empty bands, k·p interpolation between the k-points): 4.0 min on 4 vCPUs (AMD EPYC)."]}}